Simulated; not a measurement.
{"material": "amorphous SiO₂/largely crystalline HfO₂ with an oxide layer of 50% V and 50% Y, at 3.6×10¹⁴ cations/cm²", "family": "thinner and thicker dipole layers between amorphous silica and largely crystalline hafnia", "design": {"dopant": "V", "codopant": "Y", "share": 50, "cations": 4}, "added_cations_1e14_per_cm2": {"V": 1.81, "Y": 1.81}, "method": "Learned potentials made this structure. NEP89 quenched the two films, and PET-MAD relaxed them, and then, with every mass set to 25 u, melted the middle of the stack at 5000 K, held it at 3200 K for 4.5 ps, cooled it to 1400 K in 9 ps and then to 100 K, and relaxed it. r²SCAN at 500 eV (PAW, Γ point, dipole correction) then relaxed it for up to 12 steps, towards 0.12 eV/Å. Atoms tagged 0 stayed where the potentials put them, and those tagged 2 moved as one body. The undoped stacks' and crystalline oxides' values were calculated beforehand in the DFT code, with the same PAW files. A threshold shift is the vacuum step of a blank, which is the same stack with a layer of HfO₂, less this stack's. The blank's layer has as many cations as this one. What HSE06 adds to the blank is taken from a blank with eight. No cell was tested for whether bonds still join the silica to the hafnia.", "check_against_measurements": "At this dose the method failed its check. With La, Al and Y, mean shifts from the blank were 0.165 V off, where predicting no shift gives 0.166, though the three came out in the measured order. From the stack with no layer, which wasn't the check's zero, they were 0.05 V off. The measured values were interpolated or scaled from other doses, and the other elements and quantities are unchecked at this one. No measured shift was compared for V. Measured with Y alone, in other stacks: −0.14 V for 0.1 nm of its oxide, and −0.22 V for 0.7 nm (Zheng et al., IEEE Transactions on Electron Devices, 2022).", "limits": "There is no silicon channel, gate metal or fixed charge, and the layer was put at the interface by hand. The potentials have no explicit long-range electrostatics. PET-MAD's energies favour large dipoles more than r²SCAN's do, so it probably exaggerates differences between layers. The slab's free faces can set its gap. The melt's height is fixed by an assumed volume for each oxide, which the added thickness mostly repeats.", "note": "This is one small glass. Its step scatters from glass to glass by 0.6 to 1.2 V, depending on the layer, so only the mean of many is a prediction. A state's shares are as the DFT code divides it among the atoms, and another division would give other shares.", "zero_of_the_shifts": "The blank only adds HfO₂ to HfO₂, which should shift nothing, yet its vacuum step lies 0.21 ± 0.05 V from that of the stack with no layer, for an unknown cause. So the zero of these shifts is unsure by about that much, and those from the blank were mostly more negative than the measured ones. This layer's mean shift is negative from the blank and positive from the stack with no layer, so the calculation doesn't show which way it moves a threshold.", "threshold_shift_of_all_cells_V": {"mean": -0.202, "standard_error": 0.075, "cells": 128, "mean_from_the_stack_with_no_layer": 0.011}, "r2SCAN": {"vacuum_step_hafnia_less_silica_eV": -2.51, "slab_gap_eV": 1.646, "highest_filled_state_shares": {"Si": 0.03, "O": 0.95, "Hf": 0.0, "V": 0.0, "Y": 0.01}, "lowest_empty_state_shares": {"Si": 0.0, "O": 0.24, "Hf": 0.03, "V": 0.73, "Y": 0.0}, "threshold_shift_V": 1.164, "largest_force_left_eV_per_angstrom": 0.107, "dopants": {"V": {"effective_coordination_number": 3.98, "oxygen_bond_angstrom": 1.757, "share_of_its_oxygens_on_Si": 0.0, "share_of_its_oxygens_on_Hf": 0.88}, "Y": {"effective_coordination_number": 4.52, "oxygen_bond_angstrom": 2.232, "share_of_its_oxygens_on_Si": 0.55, "share_of_its_oxygens_on_Hf": 0.45}}, "Si_O_Si_bridges": 43, "oxygens_on_one_Si": 10, "O_O_bonds": 0}, "structure_from_the_learned_potentials": {"cell_angstrom": [10.5, 10.5, 28.0], "elements": "Si O Si O O Si Si O Si O O O O Si O Si O O O O Si O Si O O Si Si Si O O O O Si O O Si O O O Si O O O Si O Si O O O O O O O Si Si O O O O O O O Si Si Si O Si O O Si O O Hf Hf Hf Hf Hf O O O Hf Hf O Hf Hf O O O O O O Hf O O O O O O Hf Hf O Hf O O O O O O Hf O O O Hf O Hf O Hf Hf O O O O O Hf O Hf O O O O O Hf Hf O Hf Hf O O O O O O O O O O O V Y O V O O O Y O", "tags": "111100101001000000000101111000010101001010100010101100110001111111110011222122222111221121121212111112121112121222121121221212121221122121112122111111111111", "positions_angstrom": [[7.952, 5.243, 8.568], [1.759, 2.001, 11.668], [0.18, 2.049, 12.374], [9.867, 0.648, 12.203], [0.617, 8.298, 5.662], [5.634, 7.336, 8.342], [5.716, 4.531, 12.431], [6.863, 6.361, 8.792], [9.442, 10.051, 11.07], [8.092, 10.269, 7.738], [0.619, 5.64, 5.798], [4.994, 8.016, 9.637], [3.835, 1.949, 5.172], [0.667, 4.243, 6.628], [4.625, 6.351, 7.516], [8.202, 0.136, 6.144], [4.425, 3.103, 7.413], [7.179, 9.641, 5.332], [0.771, 4.534, 8.226], [8.822, 2.155, 8.372], [4.677, 1.736, 8.252], [4.919, 4.652, 10.994], [8.435, 2.931, 7.006], [2.653, 9.158, 9.461], [5.643, 5.909, 13.236], [3.32, 5.061, 10.921], [2.477, 2.252, 10.19], [1.352, 7.004, 6.258], [7.817, 1.752, 6.021], [5.42, 7.312, 5.17], [9.778, 3.491, 6.306], [0.278, 9.798, 10.233], [3.579, 0.453, 5.815], [7.211, 3.912, 12.213], [2.006, 3.444, 6.195], [3.496, 8.016, 10.284], [9.753, 10.49, 5.663], [1.272, 7.04, 7.891], [3.03, 6.437, 10.103], [5.799, 8.831, 5.736], [3.534, 8.337, 11.833], [2.869, 7.014, 5.709], [0.603, 2.453, 13.842], [7.788, 0.97, 8.787], [6.238, 1.427, 8.576], [0.658, 9.84, 6.16], [8.324, 4.459, 9.912], [2.009, 0.063, 5.605], [9.263, 6.057, 8.058], [0.725, 9.852, 7.769], [8.22, 0.282, 10.224], [8.662, 3.092, 17.707], [3.978, 0.544, 7.393], [3.627, 3.347, 6.017], [9.968, 7.033, 11.638], [1.634, 1.276, 9.199], [5.976, 8.555, 7.33], [4.214, 4.76, 5.418], [7.401, 4.099, 7.528], [2.893, 5.188, 12.491], [9.183, 8.494, 11.574], [4.001, 1.826, 9.751], [8.594, 4.347, 11.497], [0.269, 6.047, 8.699], [9.918, 9.369, 15.759], [2.513, 3.873, 10.145], [1.407, 10.15, 9.176], [8.922, 5.847, 12.026], [4.566, 9.791, 5.254], [4.319, 6.324, 5.914], [9.775, 3.249, 11.695], [0.16, 6.553, 10.224], [6.82, 4.429, 21.298], [9.407, 2.676, 22.396], [4.157, 9.678, 22.389], [2.247, 4.591, 16.949], [9.41, 9.675, 22.394], [8.26, 0.929, 22.822], [5.411, 6.177, 20.813], [2.689, 6.178, 21.009], [1.573, 4.429, 21.3], [0.733, 7.009, 14.751], [3.92, 1.222, 14.787], [0.108, 2.527, 18.595], [9.406, 6.174, 22.396], [5.451, 4.431, 22.773], [9.225, 8.11, 18.779], [2.508, 7.73, 15.16], [0.201, 7.931, 22.762], [6.131, 2.579, 17.276], [3.49, 6.288, 17.197], [1.574, 7.929, 21.293], [0.941, 6.508, 17.006], [8.259, 4.429, 22.824], [0.696, 9.367, 16.921], [0.2, 4.424, 22.77], [0.888, 4.532, 19.013], [9.054, 7.973, 16.045], [10.427, 6.388, 18.714], [2.57, 8.062, 17.247], [3.978, 8.065, 18.815], [6.822, 7.924, 21.294], [1.208, 2.869, 17.07], [2.686, 2.681, 21.013], [6.595, 0.902, 19.161], [4.992, 9.2, 14.223], [4.043, 9.578, 16.745], [0.162, 2.671, 20.814], [4.904, 2.597, 18.847], [7.941, 6.175, 21.002], [6.488, 7.838, 19.216], [5.408, 2.687, 20.813], [6.824, 0.929, 21.295], [2.686, 9.679, 21.001], [0.01, 9.776, 18.782], [5.45, 0.93, 22.761], [7.622, 0.959, 17.296], [5.173, 9.721, 18.695], [8.26, 7.921, 22.822], [8.687, 5.689, 17.795], [7.936, 2.68, 21.008], [3.01, 7.932, 22.82], [1.225, 0.91, 19.199], [4.157, 2.68, 22.399], [1.328, 7.977, 19.118], [1.571, 0.928, 21.295], [6.263, 6.245, 17.155], [3.01, 0.927, 22.82], [6.308, 0.912, 15.48], [0.159, 9.68, 20.809], [5.451, 7.929, 22.766], [7.65, 7.67, 17.504], [5.426, 2.83, 15.253], [3.01, 4.432, 22.83], [4.159, 6.179, 22.398], [4.945, 6.165, 18.651], [5.409, 9.674, 20.806], [5.0, 3.358, 13.376], [6.493, 4.443, 19.041], [3.832, 4.276, 18.626], [0.166, 6.174, 20.816], [6.767, 9.559, 17.322], [0.2, 0.924, 22.768], [7.933, 9.676, 21.012], [0.17, 8.965, 14.433], [1.593, 5.054, 15.059], [9.007, 0.157, 16.029], [7.479, 4.357, 17.434], [2.488, 3.436, 13.841], [0.58, 6.928, 12.81], [4.818, 10.388, 15.324], [3.749, 3.647, 15.869], [4.029, 0.877, 18.749], [7.077, 4.183, 15.786], [3.996, 7.217, 13.496], [9.266, 0.818, 18.555]]}, "structure_after_r2SCAN": {"cell_angstrom": [10.5, 10.5, 28.0], "elements": "Si O Si O O Si Si O Si O O O O Si O Si O O O O Si O Si O O Si Si Si O O O O Si O O Si O O O Si O O O Si O Si O O O O O O O Si Si O O O O O O O Si Si Si O Si O O Si O O Hf Hf Hf Hf Hf O O O Hf Hf O Hf Hf O O O O O O Hf O O O O O O Hf Hf O Hf O O O O O O Hf O O O Hf O Hf O Hf Hf O O O O O Hf O Hf O O O O O Hf Hf O Hf Hf O O O O O O O O O O O V Y O V O O O Y O", "tags": "111100101001000000000101111000010101001010100010101100110001111111110011222122222111221121121212111112121112121222121121221212121221122121112122111111111111", "positions_angstrom": [[7.94, 5.236, 8.577], [1.651, 2.112, 11.63], [0.09, 2.081, 12.362], [9.832, 0.653, 12.214], [0.617, 8.298, 5.662], [5.634, 7.336, 8.342], [5.614, 4.734, 12.55], [6.863, 6.361, 8.792], [9.431, 10.081, 11.05], [8.092, 10.269, 7.738], [0.619, 5.64, 5.798], [4.993, 8.026, 9.635], [3.835, 1.949, 5.172], [0.667, 4.243, 6.628], [4.625, 6.351, 7.516], [8.202, 0.136, 6.144], [4.425, 3.103, 7.413], [7.179, 9.641, 5.332], [0.771, 4.534, 8.226], [8.822, 2.155, 8.372], [4.677, 1.736, 8.252], [4.86, 4.791, 11.092], [8.435, 2.931, 7.006], [2.665, 9.236, 9.446], [5.453, 6.12, 13.333], [3.263, 5.154, 10.937], [2.447, 2.317, 10.167], [1.352, 7.004, 6.258], [7.817, 1.752, 6.021], [5.42, 7.312, 5.17], [9.778, 3.491, 6.306], [0.294, 9.871, 10.246], [3.579, 0.453, 5.815], [7.126, 4.153, 12.338], [2.006, 3.444, 6.195], [3.495, 8.09, 10.262], [9.753, 10.49, 5.663], [1.272, 7.04, 7.891], [2.981, 6.524, 10.119], [5.799, 8.831, 5.736], [3.527, 8.449, 11.807], [2.869, 7.014, 5.709], [0.499, 2.466, 13.843], [7.788, 0.97, 8.787], [6.238, 1.427, 8.576], [0.658, 9.84, 6.16], [8.258, 4.508, 9.974], [2.009, 0.063, 5.605], [9.255, 6.039, 8.066], [0.725, 9.852, 7.769], [8.203, 0.301, 10.227], [8.2, 3.325, 17.896], [3.978, 0.544, 7.393], [3.627, 3.347, 6.017], [9.987, 7.098, 11.598], [1.612, 1.339, 9.169], [5.976, 8.555, 7.33], [4.214, 4.76, 5.418], [7.401, 4.099, 7.528], [2.754, 5.286, 12.488], [9.152, 8.517, 11.502], [3.974, 1.864, 9.749], [8.517, 4.434, 11.558], [0.266, 6.044, 8.683], [9.346, 9.469, 15.877], [2.523, 3.94, 10.144], [1.405, 10.208, 9.158], [9.003, 5.896, 12.1], [4.566, 9.791, 5.254], [4.319, 6.324, 5.914], [9.627, 3.265, 11.755], [0.156, 6.55, 10.213], [6.201, 4.628, 21.436], [8.788, 2.875, 22.534], [3.538, 9.877, 22.527], [1.842, 4.739, 16.968], [8.79, 9.874, 22.532], [7.641, 1.128, 22.96], [4.792, 6.376, 20.951], [2.07, 6.377, 21.147], [0.954, 4.628, 21.438], [0.48, 7.096, 14.699], [3.507, 1.451, 14.774], [-0.401, 2.737, 18.727], [8.787, 6.373, 22.534], [4.832, 4.63, 22.91], [8.72, 8.269, 18.966], [2.154, 7.911, 15.217], [-0.418, 8.13, 22.9], [5.712, 2.785, 17.391], [2.982, 6.471, 17.308], [0.954, 8.128, 21.43], [0.449, 6.648, 17.034], [7.64, 4.628, 22.962], [0.151, 9.488, 17.012], [-0.419, 4.623, 22.908], [0.355, 4.715, 19.215], [8.316, 8.262, 16.258], [9.965, 6.553, 18.798], [2.061, 8.246, 17.306], [3.424, 8.284, 18.877], [6.203, 8.123, 21.432], [0.71, 3.104, 17.211], [2.067, 2.88, 21.15], [6.034, 1.126, 19.308], [4.56, 9.382, 14.301], [3.538, 9.794, 16.8], [-0.457, 2.87, 20.952], [4.435, 2.788, 18.951], [7.322, 6.374, 21.14], [5.876, 8.027, 19.376], [4.788, 2.886, 20.951], [6.204, 1.128, 21.432], [2.067, 9.878, 21.139], [-0.506, 9.942, 18.897], [4.83, 1.129, 22.899], [7.139, 1.09, 17.423], [4.62, 9.937, 18.817], [7.641, 8.12, 22.96], [8.185, 5.884, 17.992], [7.317, 2.879, 21.146], [2.391, 8.131, 22.957], [0.677, 1.09, 19.33], [3.538, 2.879, 22.537], [0.803, 8.156, 19.223], [0.952, 1.127, 21.433], [5.759, 6.354, 17.341], [2.391, 1.126, 22.958], [5.816, 1.039, 15.637], [-0.46, 9.879, 20.946], [4.832, 8.128, 22.903], [7.127, 7.815, 17.746], [5.061, 2.985, 15.374], [2.39, 4.631, 22.967], [3.539, 6.378, 22.536], [4.395, 6.347, 18.787], [4.79, 9.873, 20.944], [4.886, 3.562, 13.497], [5.957, 4.603, 19.21], [3.322, 4.444, 18.703], [-0.453, 6.373, 20.953], [6.262, 9.753, 17.538], [-0.419, 1.122, 22.906], [7.314, 9.875, 21.15], [-0.45, 8.885, 14.576], [1.278, 5.171, 15.051], [8.53, 0.346, 16.114], [6.982, 4.547, 17.587], [2.284, 3.559, 13.833], [0.628, 7.16, 12.758], [4.317, 10.573, 15.379], [3.373, 3.817, 15.94], [3.502, 1.102, 18.806], [6.669, 4.381, 15.93], [3.726, 7.346, 13.508], [8.743, 0.976, 18.672]]}, "run_times": ["melt and quench of 2 cells with the learned potential PET-MAD, 64 runs (156 atoms): 1,928 to 7,287 s each on 4 vCPUs (AMD EPYC, Intel Xeon).", "r²SCAN relaxation, 128 runs (156 atoms): 80 to 894 s each on 16 vCPUs (AMD EPYC, Intel Xeon).", "HSE06 single point, 4 runs (156 atoms): 507 to 569 s each on 16 vCPUs (AMD EPYC)."]}